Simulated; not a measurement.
{"formula": "YAgO", "space_group": "Cmce", "property": "relaxed structure and formation energy", "method": {"name": "r²SCAN", "program": "dft", "known_error": "On oxides and halides in our tests, it missed measured formation enthalpies by 0.07 eV per atom and volumes by 1% on average. Its competing phases and elements may have used any of our builds. Put on one zero, their energies agreed within 0.13 meV per atom in nine of ten, but about one magnetic run in fifty ended in another state."}, "notes": ["A learned potential took the relaxation's first steps, and DFT finished it. No distortion of lower symmetry was looked for, except any that an order of spins or orbitals brings, so the crystal may be unstable against one.", "The hull is built from a list of measured and predicted phases of these elements, in the same method. Most of those were relaxed by a learned potential and then loosely by DFT, which in a few left the potential's cell as it was.", "In our tests the cohesive energies of 22 transition metals missed by 0.4 eV per atom on average, and a compound carries its elements' errors in proportion.", "The states at the Fermi level are averaged over about 0.1 eV.", "The formation energy is relative to fcc Ag, hcp Y (ferromagnetic in r²SCAN, unlike the real metal; the moments lower that metal by about 40 meV per Y atom) and O₂ molecules.", "Our list of phases has no other structure of this formula, so none was compared."], "values": {"formation_energy_eV_per_atom": -2.207, "energy_above_hull_meV_per_atom": 60, "cohesive_energy_eV_per_atom": 5.48, "band_gap_eV": 0.0, "states_at_fermi_level_per_eV_per_atom": 0.35, "unenhanced_sommerfeld_coefficient_mJ_per_K2_per_mol_of_atoms": 0.82, "density_g_per_cm3": 6.41, "volume_Å3_per_atom": 18.38, "magnetic_order": "none", "dimensions_of_bonding": 3, "is_polar": false, "nearest_neighbours_Å": {"Y–O": 2.23, "Ag–Ag": 2.76}, "neighbours": {"Ag": "5 Ag (1 at 2.76 and 4 at 2.90 Å) and 4 Y at 3.24 Å", "Y": "4 O (2 at 2.23 and 2 at 2.24 Å), 4 Ag at 3.24 Å and 4 Y at 3.50 Å", "O": "4 Y (2 at 2.23 and 2 at 2.24 Å) [OY₄ tetrahedron, angles 103 to 123°]"}, "lowest_mixture_of_other_formulas": [{"formula": "Y2O3", "space_group": "Ia-3", "share_of_atoms": 0.556, "formation_energy_eV_per_atom": -3.871, "structure_is_from": "the Materials Project"}, {"formula": "Y14Ag51", "space_group": "P-6", "share_of_atoms": 0.314, "formation_energy_eV_per_atom": -0.239, "structure_is_from": "the Materials Project"}, {"formula": "YAg2", "space_group": "I4/mmm", "share_of_atoms": 0.13, "formation_energy_eV_per_atom": -0.315, "structure_is_from": "the Materials Project"}], "energy_above_that_mixture_meV_per_atom": 60}, "structure": {"cell": {"a": 14.283, "b": 5.559, "c": 5.555}, "sites": [["Ag", "8f", 0, 0.1759, 0.1758], ["Y", "8d", 0.3245, 0, 0], ["O", "8e", 0.25, 0.2493, 0.25]], "relaxed_in": "r²SCAN", "before_relaxation": {"source": "a calculated one from the Alexandria database", "space_group": "Cmce", "cell": {"a": 14.079, "b": 5.664, "c": 5.663}, "sites": [["Ag", "8f", 0, 0.1742, 0.1743], ["Y", "8d", 0.3247, 0, 0], ["O", "8e", 0.25, 0.2493, 0.25]]}}, "notes_on_the_results": {"notes": ["Through its 4 O, Y shares edges with 4 Y, and corners with 4 Y (Y–O–Y 123°). That count leaves out Ag.", "No lower state came from starting with parallel spins."]}, "run_times": {"relaxation_and_ground_state": ["The learned potential PET-MAD, first guess at the structure, which DFT may not use (12 atoms): 9 s on 4 vCPUs (Intel Xeon).", "r²SCAN single point, 4 runs (12 atoms): from 8 s (160 k-points, light settings) to 15 s (160 k-points, spin-polarised, light settings) on 4 vCPUs (AMD EPYC), summing to 50 s.", "r²SCAN single point (12 atoms, 420 k-points): 7 s on 16 vCPUs (AMD EPYC).", "r²SCAN relaxation, 2 runs (12 atoms): 10 s (200 k-points, 5 steps) and 19 s (420 k-points, 6 steps) on 16 vCPUs (AMD EPYC).", "r²SCAN single point with band energies (12 atoms, 200 k-points, bands at 190 k-points): 15 s on 16 vCPUs (AMD EPYC).", "Together these used 18 vCPU-minutes."]}}